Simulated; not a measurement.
{"formula": "SiC", "crystal": "4H-SiC", "space_group": "P6_3mc", "property": "how much a point defect lowers the lattice thermal conductivity", "of": {"defect": "O on C's site", "site": "2b (0.3333, 0.6667, 0.4381)", "charge": 1, "unpaired_electrons": 1, "guest's_distance_from_that_site_in_r²SCAN_Å": 0.44, "masses_amu": {"O": 16.0, "C": 12.0}, "1e20_per_cm3_as_percent_of_the_atoms": 0.1}, "series": ["Defects on C's site in 4H-SiC, at a charge of +1, as scatterers of heat", "O on C's site in 4H-SiC, at each charge, as a scatterer of heat", "O on C's site in different crystals, at a charge of +1, as a scatterer of heat"], "method": {"programs": "VASP 6.6.1 for the forces, phono3py 4.13 for three-phonon scattering and the Boltzmann equation, FourPhonon 1.3 for four-phonon scattering, and our own scripts for the sum over the three lowest branches, isotope scattering (by Tamura's formula), relaxations, force constants and T-matrix", "steps": ["The defect's spin and starting structure were taken from a separate search of ours in VASP, among several structures. By that search's energies in r²SCAN, set against HSE06's band edges, this is its stable charge for Fermi levels from 2.16 to 2.64 eV above the valence-band top, in a gap of 3.14 eV.", "It was relaxed in r²SCAN in supercells of 72 and 256 sites, and from r²SCAN's structure in HSE06 and in PBEsol in 72, each at that method's own lattice constants, in a uniform background charge, with its spin held. Since one k-point can distort a defect in the small supercell, r²SCAN relaxed it there with 3 symmetric ones, and the force that one alone then leaves was taken out of the other two methods' relaxations. Its distances and stretching constants are given for the large supercell in r²SCAN, and for the small one in the other two. ", "In each of those, force constants were calculated for the guest and its first neighbours, and for any far-moved or spin-bearing atoms and their neighbours, by moves of ±0.02 Å, with symmetry used for equivalent atoms. In r²SCAN's small supercell that was done for the nearest 17 atoms, out to about the second neighbours, and every method takes the outer ones' part from there. HSE06 and PBEsol take the change from the small supercell to the large one from r²SCAN. Further out, to about 8 Å, the change in the force constants comes from the defect's strain and the pure crystal's third-order constants.", "Each phonon's rate of scattering is the T-matrix's, which holds to all orders for one defect in an endless crystal (after Mingo and others, 2010). It's averaged over the defect's orientations, multiplied by the concentration, and added to the phonon's other rates. A rate that is given for a frequency is a weighted mean over the phonons within about 12% of it, each scaled to it as the fourth power (or within about 20% and as the square, for the pure crystal's). So near a sharp resonance it can be far from the rate at that very frequency. Mass and bonds interfere, so their separate parts don't add up to the whole. A resonance here is a frequency at which one scattering channel's phase shift rises through an odd multiple of π/2, where that channel scatters as strongly as it can. It may be sharp or very broad, and is counted only if the shift goes on by at least 0.1π before it falls back. The shifts are found with the crystal's spectrum smoothed over about 0.2% of its highest frequency, so a resonance that needs a sharper feature of that spectrum, such as a flat band's edge, isn't counted. In 200 tests on coarser grids of frequencies and wavevectors, 96% gave the same result within 3%. In the others the lowest resonance moved by up to 60%, or was found on only one grid.", "The pure crystal was relaxed in each method, at 0 K and with no thermal expansion. HSE06's was relaxed in r²SCAN with the hybrid's change in the forces and stress added, as found in a supercell of 72 atoms.", "Its harmonic force constants come from moving each atom by ±0.02 Å, in r²SCAN in a supercell of 256 atoms. HSE06's and PBEsol's are those, plus the method's own difference from r²SCAN in 72 atoms. Each supercell has one k-point, away from Γ, and a cutoff of 420 eV. The dipoles' long-range part has VASP's Born charges in PBEsol, and the electronic permittivity in r²SCAN from our DFT code. It's multiplied by 1.02 in HSE06 and 0.92 in PBEsol, as fitted to their distant force constants.", "Its third- and fourth-order constants were fitted to the forces in small, randomly shaken supercells, in r²SCAN and in PBEsol. HSE06 has no fit of its own. It takes r²SCAN's, with the third order multiplied by 1.03, the ratio of the two methods' cubic forces in one shaken supercell.", "The conductivity is the lattice's alone, with three-phonon, four-phonon and natural isotope scattering, and is a mean over directions unless one is named. Relaxation times were summed over a mesh of 3,703 wavevectors, except in the three lowest branches, which our own script summed over 6,000 distinct ones that crowd towards Γ. There the three- and four-phonon rates are interpolated, with the three-phonon ones near Γ calculated on meshes two and four times as fine. For longer waves than were calculated, both are taken to fall as the square of the frequency. What the full solution of the Boltzmann equation adds to the relaxation times' result was taken from a mesh of 1,125 wavevectors, and the tunnelling between branches was added."], "known_error": "This method missed our pass mark against measurements at 300 K. For 11 impurities that give few free carriers, r²SCAN's added thermal resistivity is typically off by a factor of 1.6, either way, where the mark was 1.5. The worst three are off by 2.5 to 3, and the conductivity itself typically by 22%. Of 21 pairs of their samples that differ clearly, 15 are in the right order. A twelfth impurity gave no result. It's much worse for dopants that give free carriers. For five in Si, 3C-SiC and GaN, the measured added resistivity is typically four times r²SCAN's, and can be far more, probably because the carriers' own scattering is left out. So these values aren't those of a crystal with that many free carriers. The change in the force constants is cut off beyond the nearest atoms, in every method alike. Against r²SCAN's own forces for a frozen sound wave, on ten dopants, that put the bonds' part of the scattering off by about 10% in the middle of the acoustic band, and by a typical factor of 1.5 (2.7 at worst) at the lowest frequencies tested, either way. Against published calculations of 12 defects, r²SCAN's added resistivity is within 40% for nine. For three shallow dopants it's about two to four times smaller than theirs, which we haven't explained."}, "results": {"r²SCAN": {"mean_conductivity_at_300_K_without_free_carriers_W_per_m_K": {"pure": 412, "1e17 per cm³": 411, "1e18 per cm³": 403, "1e19 per cm³": 345, "1e20 per cm³": 197, "1e21 per cm³": 77.3}, "defects_per_cm3_that_lower_it_by": {"a tenth": 5.3e+18, "half": 8.7e+19}, "with_1e20_defects_per_cm3": {"fall_at_300_K_percent": 52, "added_thermal_resistivity_at_300_K_m_K_per_kW": 2.6, "conductivity_at_300_K_with_part_of_the_scattering_W_per_m_K": {"the change of mass alone": 408, "the change of the bonds alone": 203}, "other_conductivities_W_per_m_K": {"across c, at 300 K": {"pure": 438, "with_defects": 199}, "along c, at 300 K": {"pure": 360, "with_defects": 193}, "at 200 K": {"pure": 898, "with_defects": 339}, "at 400 K": {"pure": 260, "with_defects": 143}, "at 600 K": {"pure": 150, "with_defects": 96.5}, "with boundaries that limit free paths to 20 nm, at 300 K": {"pure": 32.1, "with_defects": 24.7}, "with boundaries that limit free paths to 100 nm, at 300 K": {"pure": 93.8, "with_defects": 51.8}, "with boundaries that limit free paths to 1000 nm, at 300 K": {"pure": 233, "with_defects": 96.9}}, "below_which_half_of_the_heat_is_carried_by_relaxation_times_at_300_K": {"frequency_THz": {"pure": 5.1}, "free_path_nm": {"pure": 700}}, "mean_scattering_rates_of_phonons_at_300_K_per_ns": {"2 THz": {"by_the_defects": 0.32, "by_their_mass_alone": 0.0014, "by_their_bonds_alone": 0.32, "in_the_pure_crystal": 1.9}, "3 THz": {"by_the_defects": 2.0, "by_their_mass_alone": 0.0073, "by_their_bonds_alone": 1.9, "in_the_pure_crystal": 6.6}, "4 THz": {"by_the_defects": 8.3, "by_their_mass_alone": 0.024, "by_their_bonds_alone": 7.7, "in_the_pure_crystal": 6.6}, "6 THz": {"by_the_defects": 150, "by_their_mass_alone": 0.13, "by_their_bonds_alone": 120, "in_the_pure_crystal": 22}, "8 THz": {"by_the_defects": 130, "by_their_mass_alone": 0.69, "by_their_bonds_alone": 120, "in_the_pure_crystal": 30}, "12 THz": {"by_the_defects": 87, "by_their_mass_alone": 0.82, "by_their_bonds_alone": 90, "in_the_pure_crystal": 100}}}, "lowest_resonance": {"frequency_THz": 6.2}, "the_guest's_neighbours": [{"to": "1 Si", "distance_Å": 1.83, "stretching_constant_eV_per_Å2": 3.3}, {"to": "2 Si"}, {"to": "1 Si", "distance_Å": 2.59, "stretching_constant_eV_per_Å2": 2.7}], "C's_neighbours_in_the_pure_crystal": [{"to": "3 Si", "distance_Å": 1.88, "stretching_constant_eV_per_Å2": 10.3}, {"to": "1 Si", "stretching_constant_eV_per_Å2": 9.6}], "principal_stiffnesses_against_moving_that_atom_alone_eV_per_Å2": {"O": [7.0, 13.2, 14.1], "C in the pure crystal": [25.0, 25.5, 25.5]}}, "HSE06": {"mean_conductivity_at_300_K_without_free_carriers_W_per_m_K": {"pure": 454, "1e17 per cm³": 453, "1e18 per cm³": 442, "1e19 per cm³": 372, "1e20 per cm³": 205, "1e21 per cm³": 78.1}, "defects_per_cm3_that_lower_it_by": {"a tenth": 4.6e+18, "half": 7.4e+19}, "with_1e20_defects_per_cm3": {"fall_at_300_K_percent": 55, "added_thermal_resistivity_at_300_K_m_K_per_kW": 2.7, "conductivity_at_300_K_with_part_of_the_scattering_W_per_m_K": {"the change of mass alone": 449, "the change of the bonds alone": 211}, "other_conductivities_W_per_m_K": {"across c, at 300 K": {"pure": 482, "with_defects": 206}, "along c, at 300 K": {"pure": 396, "with_defects": 202}, "at 200 K": {"pure": 973, "with_defects": 344}, "at 400 K": {"pure": 287, "with_defects": 150}, "at 600 K": {"pure": 165, "with_defects": 102}, "with boundaries that limit free paths to 20 nm, at 300 K": {"pure": 33.0, "with_defects": 25.3}, "with boundaries that limit free paths to 100 nm, at 300 K": {"pure": 98.2, "with_defects": 53.2}, "with boundaries that limit free paths to 1000 nm, at 300 K": {"pure": 251, "with_defects": 99.3}}, "below_which_half_of_the_heat_is_carried_by_relaxation_times_at_300_K": {"frequency_THz": {"pure": 5.1}, "free_path_nm": {"pure": 820}}, "mean_scattering_rates_of_phonons_at_300_K_per_ns": {"2 THz": {"by_the_defects": 0.35, "by_their_mass_alone": 0.0014, "by_their_bonds_alone": 0.34, "in_the_pure_crystal": 1.8}, "3 THz": {"by_the_defects": 2.1, "by_their_mass_alone": 0.0073, "by_their_bonds_alone": 2.0, "in_the_pure_crystal": 6.0}, "4 THz": {"by_the_defects": 9.1, "by_their_mass_alone": 0.024, "by_their_bonds_alone": 8.4, "in_the_pure_crystal": 5.9}, "6 THz": {"by_the_defects": 150, "by_their_mass_alone": 0.13, "by_their_bonds_alone": 120, "in_the_pure_crystal": 20}, "8 THz": {"by_the_defects": 130, "by_their_mass_alone": 0.72, "by_their_bonds_alone": 130, "in_the_pure_crystal": 30}, "12 THz": {"by_the_defects": 86, "by_their_mass_alone": 0.85, "by_their_bonds_alone": 91, "in_the_pure_crystal": 91}}}, "lowest_resonance": {"frequency_THz": 6.4}, "the_guest's_neighbours": [{"to": "1 Si", "distance_Å": 1.82, "stretching_constant_eV_per_Å2": 3.7}, {"to": "2 Si"}, {"to": "1 Si", "distance_Å": 2.55, "stretching_constant_eV_per_Å2": 2.6}], "C's_neighbours_in_the_pure_crystal": [{"to": "3 Si", "distance_Å": 1.88, "stretching_constant_eV_per_Å2": 10.8}, {"to": "1 Si", "stretching_constant_eV_per_Å2": 10.1}], "principal_stiffnesses_against_moving_that_atom_alone_eV_per_Å2": {"O": [6.9, 13.7, 14.8], "C in the pure crystal": [25.8, 26.3, 26.3]}}, "PBEsol": {"mean_conductivity_at_300_K_without_free_carriers_W_per_m_K": {"pure": 415, "1e17 per cm³": 413, "1e18 per cm³": 400, "1e19 per cm³": 323, "1e20 per cm³": 172, "1e21 per cm³": 64.4}, "defects_per_cm3_that_lower_it_by": {"a tenth": 3.3e+18, "half": 5.8e+19}, "with_1e20_defects_per_cm3": {"fall_at_300_K_percent": 58, "added_thermal_resistivity_at_300_K_m_K_per_kW": 3.4, "conductivity_at_300_K_with_part_of_the_scattering_W_per_m_K": {"the change of mass alone": 410, "the change of the bonds alone": 176}, "other_conductivities_W_per_m_K": {"across c, at 300 K": {"pure": 440, "with_defects": 172}, "along c, at 300 K": {"pure": 363, "with_defects": 171}, "at 200 K": {"pure": 888, "with_defects": 281}, "at 400 K": {"pure": 262, "with_defects": 128}, "at 600 K": {"pure": 151, "with_defects": 88.2}, "with boundaries that limit free paths to 20 nm, at 300 K": {"pure": 31.6, "with_defects": 24.3}, "with boundaries that limit free paths to 100 nm, at 300 K": {"pure": 92.0, "with_defects": 50.1}, "with boundaries that limit free paths to 1000 nm, at 300 K": {"pure": 230, "with_defects": 87.3}}, "below_which_half_of_the_heat_is_carried_by_relaxation_times_at_300_K": {"frequency_THz": {"pure": 4.9}, "free_path_nm": {"pure": 850}}, "mean_scattering_rates_of_phonons_at_300_K_per_ns": {"2 THz": {"by_the_defects": 0.55, "by_their_mass_alone": 0.0016, "by_their_bonds_alone": 0.53, "in_the_pure_crystal": 2.2}, "3 THz": {"by_the_defects": 3.9, "by_their_mass_alone": 0.0084, "by_their_bonds_alone": 3.5, "in_the_pure_crystal": 6.0}, "4 THz": {"by_the_defects": 23, "by_their_mass_alone": 0.028, "by_their_bonds_alone": 18, "in_the_pure_crystal": 5.8}, "6 THz": {"by_the_defects": 140, "by_their_mass_alone": 0.16, "by_their_bonds_alone": 140, "in_the_pure_crystal": 23}, "8 THz": {"by_the_defects": 110, "by_their_mass_alone": 0.93, "by_their_bonds_alone": 110, "in_the_pure_crystal": 35}, "12 THz": {"by_the_defects": 97, "by_their_mass_alone": 0.74, "by_their_bonds_alone": 80, "in_the_pure_crystal": 100}}}, "lowest_resonance": {"frequency_THz": 5.4}, "the_guest's_neighbours": [{"to": "1 Si", "distance_Å": 1.87, "stretching_constant_eV_per_Å2": 2.0}, {"to": "2 Si"}, {"to": "1 Si", "distance_Å": 2.43, "stretching_constant_eV_per_Å2": 0.0}], "C's_neighbours_in_the_pure_crystal": [{"to": "3 Si", "distance_Å": 1.88, "stretching_constant_eV_per_Å2": 10.4}, {"to": "1 Si", "distance_Å": 1.9, "stretching_constant_eV_per_Å2": 9.7}], "principal_stiffnesses_against_moving_that_atom_alone_eV_per_Å2": {"O": [4.3, 10.3, 11.1], "C in the pure crystal": [23.9, 24.5, 24.5]}}}, "structure": {"host": {"cell_in_Å": {"r²SCAN": {"a": 3.076, "c": 10.071}, "HSE06": {"a": 3.069, "c": 10.048}, "PBEsol": {"a": 3.079, "c": 10.08}}, "sites_in_r²SCAN": [["Si", "2a", 0.0, 0.0, 0.0], ["Si", "2b", 0.3333, 0.6667, 0.25], ["C", "2a", 0.0, 0.0, 0.1874], ["C", "2b", 0.3333, 0.6667, 0.4381]], "starting_structure": "a calculated one from the Alexandria database"}, "the_guest's_place_in_r²SCAN_as_fractions_of_the_cell": [0.411, 0.592, 0.421], "nearby_atoms_in_r²SCAN_in_Å_from_the_guest_with_x_along_a_and_y_in_the_plane_of_a_and_b": [["O", 0.0, 0.0, 0.0], ["Si", -0.29, 0.17, -1.8], ["Si", -0.31, -1.65, 0.79], ["Si", 1.27, 1.09, 0.79], ["Si", -2.11, 1.2, 0.91], ["C", 1.21, -2.48, 0.17], ["C", 2.75, 0.19, 0.17], ["C", -0.34, -1.6, -2.35], ["C", 1.21, 1.08, -2.35], ["C", 1.17, 2.83, 0.16], ["C", -1.87, -2.43, 0.16], ["C", 1.16, 1.07, 2.65], ["C", -0.35, -1.54, 2.65], ["C", -1.85, 1.06, -2.3], ["Si", 1.21, -2.49, -1.73], ["Si", 2.75, 0.19, -1.73], ["Si", 2.75, -1.59, 0.8]]}, "notes": {"on all the methods": ["These values are for this defect alone, spread at random, with no clusters or precipitates. The higher concentrations may be far more than the crystal can dissolve.", "A charged defect comes with free carriers or with other defects that balance its charge, and their own scattering is left out, as is any heat that carriers conduct. For a shallow dopant, the free carriers can scatter more than the dopant does.", "The charge's pull on the ions is included only within the supercell. In 16 tests in r²SCAN, carrying it on to 11 Å by Coulomb's law typically raised the added resistivity by about 10% (from −4 to +21%), so it's probably a little low here, unless other charges screen that pull. The rates at the lowest frequencies typically rose by half, and at most nearly threefold, while some others fell. In 56 more tests it moved the lowest resonance by over 10% in about a tenth, and at most by a factor of two.", "Scattering by the defect's spin, or by its hopping between equivalent distortions, is left out.", "Spin–orbit coupling is left out.", "In r²SCAN, the added resistivity at 1e20 per cm³ changes by 2.5% without the finest mesh of wavevectors, by relaxation times, and by 0.11% if the second neighbours' own force constants come from the strain alone.", "In the small supercell, one k-point leaves a force of up to 0.14 eV/Å in r²SCAN on the structure that was relaxed with several. So the defect feels its periodic images strongly there, and the other methods' differences from r²SCAN are less sure.", "The pure crystal's own force constants and scattering rates were calculated once beforehand, in 392 core-hours, which the runs below leave out.", "VASP prints its BRMIX warning once in a charged cell's first, rough run, since that starts from neutral atoms' density. That one is harmless."]}, "run_times": ["r²SCAN relaxation in VASP, 3 runs (72 to 256 atoms): 960 to 3,022 s each on 32 vCPUs (AMD EPYC, Intel Xeon).", "r²SCAN relaxation in VASP (72 atoms): 136 s on 16 vCPUs (AMD EPYC).", "r²SCAN force constants in VASP, 3 runs (72 atoms): 367 to 3,992 s each on 16 vCPUs (AMD EPYC, Intel Xeon).", "the change in the force constants, and the supercell's stability, 4 runs: 2 s each on 4 vCPUs (AMD EPYC, Intel Xeon).", "r²SCAN force constants in VASP, 6 runs (256 atoms): 3,555 to 5,181 s each on 32 vCPUs (AMD EPYC).", "the T-matrix, and the Boltzmann equation in phono3py, 3 runs: 260 to 341 s each on 16 vCPUs (AMD EPYC).", "the scattering's phase shifts, for any resonances, 3 runs: 65 to 73 s each on 16 vCPUs (AMD EPYC, Intel Xeon).", "HSE06 relaxation in VASP (72 atoms): 696 s on 16 vCPUs (Intel Xeon).", "HSE06 single point, with the orbitals' phases, in VASP (72 atoms): 327 s on 16 vCPUs (AMD EPYC).", "HSE06 force constants in VASP, 3 runs (72 atoms): 1,477 to 2,130 s each on 16 vCPUs (AMD EPYC, Intel Xeon).", "PBEsol relaxation in VASP (72 atoms): 204 s on 16 vCPUs (AMD EPYC).", "PBEsol force constants in VASP (72 atoms): 1,465 s on 16 vCPUs (AMD EPYC)."]}